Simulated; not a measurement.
{"fragment": "CCCC", "formula": "C4", "face": "CoSi₂(111)", "about": "Part of a survey of atoms and small clusters of C, B, Si and P, some with N or O, which a precursor or co-reactant might leave in the thermal atomic layer deposition of CoSi2 on itself. The slab was cut from the crystal at rev-vdW-DF2's lattice (a = 5.349 Å), and is 10.7 Å thick, with its lowest 50% of atoms held and Si outermost. In rev-vdW-DF2 it had the lowest surface energy of 18 endings of 9 low-index faces that aren't polar, each in its smallest cell, at chemical potentials midway between those of the film's equilibria with its two neighbouring solids. In rev-vdW-DF2's tests of this slab with Cl, CO and an adatom, a finer k-mesh than the energies' moved an energy of adsorption by up to 0.02 eV (1.6%), a wider cell (where the site was the same) by 0.01 eV (1.2%), and more held layers by 0.09 eV (7.5%), where the percentages are of those energies' mean size.", "method": "Plane-wave PAW DFT. rev-vdW-DF2 made the structures and vibrations, from starts that learned potentials proposed, and r²SCAN+rVV10, optB88-vdW and RPBE are single points on those structures. optB88-vdW is close kin to rev-vdW-DF2, so their agreement shows little, and RPBE has no dispersion, so it binds large fragments too weakly. A star marks what is adsorbed. Each fragment is alone in its cell on a clean face, where a film that grows is crowded and rough. Energies are electronic, with no zero-point energy unless they say so. The slab is Co36Si72, with its lowest 54 atoms held, in a cell of 1.12 nm² by 25 Å, with a dipole correction. Its k-mesh is 2×2 shifted for structures and 3×3 shifted for energies, which are extrapolated from a Gaussian smearing of 0.2 eV. Each energy had a search for lower electronic states. rev-vdW-DF2's also tested for a magnet, and the other methods have spin only where it found one. Free molecules and solids were relaxed in rev-vdW-DF2 too, in cells and meshes of their own, and each method has one cutoff for them and the slab. Atoms count as bonded within 1.22 times the sum of their covalent radii plus 0.1 Å, and hollows of different stacking aren't told apart. Wavenumbers are with the slab held still, so by the reduced mass the stretch of a bond to one of its atoms is too low, by up to about half where that atom is much the lighter.", "search": "The learned potential PET-MAD relaxed 112 starts, which were made by docking it at random sites. It then tried 64 changes to the lowest. Another learned potential relaxed 144 more starts. DFT relaxed 5 of the proposed structures.", "known_errors": ["Against 9 binding energies of H, O and small molecules on Ru, Rh and Ir, derived from measurements, the mean absolute error was 0.33 eV (29% of the mean size) in rev-vdW-DF2, 0.49 (43%) in r²SCAN+rVV10, 0.33 (29%) in optB88-vdW and 0.29 (25%) in RPBE. In rev-vdW-DF2, all of them were too strong. RPBE's error is mostly that of NH₃ and two alkanes, which it binds too weakly or not at all. In rev-vdW-DF2, 7 differences between them of over 0.2 eV (0.61 on average) were 25% off, and 100% had the right sign. So rev-vdW-DF2 missed our pass mark (0.2 eV and 25%, with differences under 50% off and 85% right in sign). Trends between faces are barely tested. No measured case had a halogen, a precursor or a large ligand, or was on Mo or a compound.", "No measured case had B, Si, P, a bare cluster or a C–C scission, and the error in an energy of formation grows with each atom.", "A random 75 early fragments were searched again, about three times as hard and from another seed. In rev-vdW-DF2 that found a state over 0.1 eV lower (3% of a mean formation energy) in 6 of them, by at most 0.8 eV. The larger ones among them had had about 50 to 65 starts on PET-MAD, where later ones have 112."], "first_starts_that_became_something_else_on_PET-MAD": {"cyclo[C(C)CC]*": 2}, "formation_energy_eV": {"reaction": "4 CH4(g) → CCCC* + 8 H2(g)", "rev-vdW-DF2": 7.87, "r²SCAN+rVV10": 8.52, "optB88-vdW": 7.9, "RPBE": 9.02, "range": "1.15 eV, 14% of their mean size (0.65 eV without RPBE)", "signs": "agree"}, "formation_energy_per_atom_eV": {"rev-vdW-DF2": 1.97, "r²SCAN+rVV10": 2.13, "optB88-vdW": 1.97, "RPBE": 2.25}, "in_rev-vdW-DF2": {"bonded": "C to 1 Co and 2 Si; C to 1 Co and 1 Si (×2); C to 2 Co and 2 Si", "bonds_to_the_slab_Å": {"C1–Si(s)": [1.86, 1.95], "C1–Co(s)": [2.04], "C2–Si(s)": [1.9], "C2–Co(s)": [1.99], "C3–Si(s)": [1.91], "C3–Co(s)": [2.19], "C4–Si(s)": [1.84, 1.97], "C4–Co(s)": [1.98, 2.1]}, "own_bonds_Å": {"C1–C2": 1.48, "C2–C3": 1.46, "C3–C4": 1.46}, "bader_charge_e": -4.23, "bader_charges_e": {"C1": -1.37, "C2": -0.72, "C3": -0.67, "C4": -1.47}, "work_function_eV": {"clean": 5.15, "with_it": 4.85}, "d_band_centre_of_the_bonded_atoms_when_clean_eV": -1.26, "largest_move_of_a_slab_atom_Å": 1.12, "wavenumbers_cm-1": "349 383 433 479 515 540 613 668 802 1011 1082 1208", "poses_and_their_eV_above_it_on_the_structures_mesh": [["C to 1 Co and 2 Si; C to 1 Co and 1 Si (×2); C to 2 Co and 2 Si", 0.0], ["C to 1 Co and 1 Si; C to 1 Si; C to 1 Co and 2 Si (×2)", 0.15], ["C to 2 Co and 2 Si; C to 1 Co and 1 Si (×3)", 0.46], ["C to 1 Co and 1 Si (×3); C to 1 Si", 0.61], ["C to 1 Co and 1 Si (×3); C to 1 Si", 0.63]], "structure_Å": "C1 0.00 0.00 1.15; C2 1.47 -0.08 1.12; C3 1.88 1.28 0.81; C4 3.16 1.65 0.21; Co(s) 0.78 0.18 -0.72; Si(s) 0.08 1.92 0.79; Si(s) -1.20 -1.02 0.17; Si(s) 2.67 -1.19 0.17; Si(s) 2.61 1.13 -1.61; Co(s) 4.42 0.15 -0.55; Co(s) 2.78 3.37 -0.70; Si(s) 4.87 2.31 0.36"}, "notes_on_the_results": {"doubts": ["It moves an atom of the slab by 1.12 Å, so it doesn't simply lie on the face as that was cut."]}, "run_times": ["a search for a fragment's poses with the learned potential PET-MAD (112 atoms): 618 s on 16 vCPUs (Intel Xeon).", "relaxations with a learned potential, and not DFT (112 atoms): 22 s on one shared H100.", "rev-vdW-DF2 relaxation of a slab, 6 runs (108 to 112 atoms): 32 to 165 s each on 16 vCPUs (AMD EPYC, Intel Xeon).", "rev-vdW-DF2 single point on a slab, with a search for lower electronic states, 3 runs (108 to 112 atoms): 21 to 755 s each on 16 vCPUs (AMD EPYC, Intel Xeon).", "r²SCAN+rVV10 single point on a slab, with a search for lower electronic states, 2 runs (108 to 112 atoms): 135 to 148 s each on 16 vCPUs (AMD EPYC).", "optB88-vdW single point on a slab, with a search for lower electronic states, 2 runs (108 to 112 atoms): 38 to 109 s each on 16 vCPUs (AMD EPYC, Intel Xeon).", "RPBE single point on a slab, with a search for lower electronic states, 2 runs (108 to 112 atoms): 31 to 49 s each on 16 vCPUs (AMD EPYC, Intel Xeon).", "rev-vdW-DF2 force constants of an adsorbate by finite differences in the DFT code (112 atoms): 312 s on 16 vCPUs (AMD EPYC)."]}